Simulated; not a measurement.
{"formula": "(NH4)6Sb4(SO4)3F12", "space_group": "P3", "property": "cell", "units": {"volume": "Å³ per atom", "a": "Å", "c": "Å"}, "notes": ["A calculated cell leaves out zero-point and thermal expansion, unless its method names them.", "A method without structure_from relaxed the crystal itself. Its time sums all of its runs on this crystal, with any search of magnetic orders. A method with structure_from starts from that ground state, whose runs its time leaves out, and so does one with relaxed_again_from, which then relaxes the crystal by its own method. Runs on elements and free atoms, which many crystals share, are mostly left out too. Machines differ, so like runs' times can differ severalfold. K-points are counted before symmetry."], "caution": "Some of these results are doubtful; see the notes after them.", "calculated": {"the local density approximation": [{"method": "LDA", "program": "dft", "values": {"volume": 9.55, "a": 16.628, "c": 7.299}, "vCPU_hours": 3.6, "longest_run": "LDA single point with band energies (183 atoms, 6 k-points, bands at 20 k-points): 2.8 min on 16 vCPUs (Intel Xeon)"}], "GGAs": [{"method": "BLYP", "program": "dft", "caution": "Some of these results are doubtful; see the notes after them.", "values": {"volume": 11.93, "a": 18.028, "c": 7.76}, "vCPU_hours": 7.0, "longest_run": "BLYP relaxation (183 atoms, 9 k-points, 28 steps): 7.3 min on 16 vCPUs (Intel Xeon)"}, {"method": "PBE", "program": "dft", "caution": "Some of these results are doubtful; see the notes after them.", "values": {"volume": 11.31, "a": 17.645, "c": 7.676}, "vCPU_hours": 4.5, "longest_run": "PBE relaxation (183 atoms, 9 k-points, 16 steps): 3.5 min on 16 vCPUs (AMD EPYC)"}, {"method": "PBEsol", "program": "dft", "values": {"volume": 10.47, "a": 17.199, "c": 7.48}, "vCPU_hours": 4.5, "longest_run": "PBEsol single point with band energies (183 atoms, 9 k-points, bands at 19 k-points): 3.5 min on 16 vCPUs (Intel Xeon)"}, {"method": "revPBE", "program": "dft", "caution": "Some of these results are doubtful; see the notes after them.", "values": {"volume": 14.18, "a": 20.335, "c": 7.246}, "vCPU_hours": 10.0, "longest_run": "revPBE single point with band energies (183 atoms, 6 k-points, bands at 42 k-points): 8.3 min on 16 vCPUs (Intel Xeon)", "notes_on_the_results": {"notes": ["Its layers, chains or molecules are all but unbound in this functional, so its volume probably depends on where the relaxation stopped."]}}, {"method": "RPBE", "program": "dft", "caution": "Some of these results are doubtful; see the notes after them.", "values": {"volume": 12.76, "a": 18.47, "c": 7.906}, "vCPU_hours": 7.6, "longest_run": "RPBE relaxation (183 atoms, 9 k-points, 14 steps): 5.8 min on 16 vCPUs (Intel Xeon)", "notes_on_the_results": {"notes": ["Its layers, chains or molecules are all but unbound in this functional, so its volume probably depends on where the relaxation stopped."]}}], "GGAs with dispersion forces": [{"method": "PBE+D3", "program": "dft", "values": {"volume": 10.5, "a": 17.162, "c": 7.536}, "vCPU_hours": 3.7, "longest_run": "PBE+D3 single point with band energies (183 atoms, 9 k-points, bands at 20 k-points): 2.4 min on 16 vCPUs (Intel Xeon)"}, {"method": "revPBE+D3", "program": "dft", "values": {"volume": 10.55, "a": 17.167, "c": 7.565}, "vCPU_hours": 4.4, "longest_run": "revPBE+D3 relaxation (183 atoms, 9 k-points, 13 steps): 3.0 min on 16 vCPUs (Intel Xeon)"}], "meta-GGAs": [{"method": "r²SCAN", "program": "dft", "values": {"volume": 10.29, "a": 17.014, "c": 7.508}, "vCPU_hours": 7.3, "longest_run": "r²SCAN single point with band energies (183 atoms, 9 k-points, bands at 26 k-points): 6.6 min on 16 vCPUs (Intel Xeon)"}, {"method": "r²SCAN+D3", "program": "dft", "values": {"volume": 10.01, "a": 16.867, "c": 7.437}, "vCPU_hours": 3.4, "longest_run": "r²SCAN+D3 single point with band energies (183 atoms, 9 k-points, bands at 26 k-points): 3.0 min on 16 vCPUs (AMD EPYC)"}, {"method": "r²SCAN+D4", "program": "dft", "values": {"volume": 10.05, "a": 16.861, "c": 7.467}, "vCPU_hours": 6.0, "longest_run": "r²SCAN+D4 single point with band energies (183 atoms, 9 k-points, bands at 26 k-points): 4.9 min on 16 vCPUs (Intel Xeon)"}, {"method": "r²SCAN+rVV10", "program": "dft", "values": {"volume": 9.9, "a": 16.797, "c": 7.415}, "vCPU_hours": 4.6, "longest_run": "r²SCAN+rVV10 single point with band energies (183 atoms, 9 k-points, bands at 26 k-points): 4.4 min on 16 vCPUs (Intel Xeon)"}], "hybrid functionals": [{"method": "B3LYP", "program": "dft", "caution": "Some of these results are doubtful; see the notes after them.", "values": {"volume": 11.37, "a": 17.709, "c": 7.662}, "vCPU_hours": 10, "longest_run": "B3LYP relaxation (183 atoms, 2 k-points, 12 steps): 4.8 min on 32 vCPUs (Intel Xeon)"}, {"method": "HSE06", "program": "dft", "caution": "Some of these results are doubtful; see the notes after them.", "values": {"volume": 10.91, "a": 17.396, "c": 7.617}, "vCPU_hours": 11, "longest_run": "r²SCAN single point with band energies (183 atoms, 9 k-points, bands at 26 k-points): 5.2 min on 16 vCPUs (Intel Xeon)"}, {"method": "HSE06+D3", "program": "dft", "values": {"volume": 10.21, "a": 16.992, "c": 7.475}, "vCPU_hours": 12, "longest_run": "HSE06 single point with band energies (183 atoms, 3 k-points, bands at 3 k-points): 8.4 min on 32 vCPUs (Intel Xeon)"}, {"method": "HSEsol", "program": "dft", "values": {"volume": 10.29, "a": 17.096, "c": 7.44}, "vCPU_hours": 76, "longest_run": "HSEsol relaxation (183 atoms, 2 k-points, 11 steps): 1.7 h on 32 vCPUs (Intel Xeon)"}, {"method": "PBE0", "program": "dft", "caution": "Some of these results are doubtful; see the notes after them.", "values": {"volume": 10.89, "a": 17.395, "c": 7.602}, "vCPU_hours": 12, "longest_run": "PBE0 single point with band energies (183 atoms, 3 k-points, bands at 2 k-points): 6.1 min on 32 vCPUs (Intel Xeon)"}, {"method": "r²SCAN0", "program": "dft", "values": {"volume": 10.2, "a": 16.979, "c": 7.479}, "vCPU_hours": 12, "longest_run": "r²SCAN0 single point with band energies (183 atoms, 3 k-points, bands at 2 k-points): 7.3 min on 32 vCPUs (Intel Xeon)"}, {"method": "r²SCANh", "program": "dft", "values": {"volume": 10.25, "a": 16.994, "c": 7.497}, "vCPU_hours": 12, "longest_run": "r²SCANh single point with band energies (183 atoms, 3 k-points, bands at 2 k-points): 8.7 min on 32 vCPUs (Intel Xeon)"}]}, "notes_on_the_results": {"notes": ["The starting structure is one from the Crystallography Open Database (Waskowska and Lis, Acta Crystallographica C (39,1983-), 1988), to which we added H by geometry, and in which we moved one misplaced Sb site, with 183 atoms in the primitive cell."], "notes_on_several_methods": [{"methods": ["BLYP", "PBE", "revPBE", "RPBE", "B3LYP", "HSE06", "PBE0"], "note": "Its relaxation moved far from the starting structure, so its bonding may differ from the real crystal's."}]}}